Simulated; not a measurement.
{"formula": "Li2CoCl4", "space_group": "P2/m", "property": "magnetic ground state among collinear orders", "method": {"name": "r²SCAN+U (U = 2.3 eV on Co)", "program": "dft", "known_error": "On oxides and halides with a U in our tests, it told rightly whether a magnet has a net moment or is an antiferromagnet in 158 of 184, missed measured ordered moments by 0.3 μB on average, and gave an order to 10 of 11 that really have none. Its competing phases and elements may have used one too. Put on one zero, their energies agreed within 0.13 meV per atom in nine of ten, but about one magnetic run in fifty ended in another state."}, "notes": ["The moments are spins alone, and a site's is that within a sphere whose radius is about 0.4 of its atom's shortest bond.", "A label such as Cl1 counts that element's sites, in the structure's order.", "In our tests on five chlorides and bromides, the gap in r²SCAN with a U was up to 1.5 eV too narrow.", "With a U, an order of the d orbitals can distort a crystal far more than it really does."], "caution": "Some of these results are doubtful; see the notes after them.", "values": {"magnetic_order": "antiferromagnetic", "kind_of_order_is_decided_in_this_method": true, "net_moment_μB_per_formula_unit": 0.0, "site_moments_μB": {"Co": [2.68, -2.68], "Cl1": [0.07, -0.07], "Cl2": [0.03, -0.03]}, "list_of_orders": [{"order": "the ground state's order (spins opposed in none of the Co–Co pairs at 3.60 Å, all at 6.26 Å and all at 6.30 Å)", "energy_meV_per_magnetic_atom": -1.3}, {"order": "spins opposed in none of the Co–Co pairs at 3.60 Å, all at 6.26 Å and none at 6.30 Å", "energy_meV_per_magnetic_atom": -0.9}, {"order": "spins opposed in none of the Co–Co pairs at 3.60 Å, none at 6.26 Å and all at 6.30 Å", "energy_meV_per_magnetic_atom": -0.8}, {"order": "parallel spins", "energy_meV_per_magnetic_atom": 0}, {"order": "spins opposed in all of the Co–Co pairs at 3.60 Å, none at 6.26 Å and none at 6.30 Å", "energy_meV_per_magnetic_atom": 2.1}]}, "measured": ["The measured magnetic order is antiferromagnetic, with ferromagnetic chains coupled antiferromagnetically, at 3.5 K, by neutron diffraction, on a powder (Riedel et al., arXiv:2307.06899, 2023).", "The measured ordered moment of its Co atoms is 2.19 μB, in a crystal that orders only below 7 K, at 3.5 K, by neutron diffraction, on a powder (Riedel et al., arXiv:2307.06899, 2023).", "A real order can be non-collinear, or repeat over a longer distance than any of the few arrangements that are calculated.", "An ordered moment that is measured by neutrons includes the orbital part, and in an antiferromagnet is lowered by zero-point fluctuations of the spins, while a calculated one is the spin within a sphere.", "Measured on Li2CoCl4 (Cmmm): saturation moment per atom 0.34 μB (powder, in a saturating field, 2.5 K, SQUID magnetisation at 70 kOe)."], "structure": {"cell": {"a": 6.261, "b": 3.597, "c": 6.296, "beta": 109.55}, "sites": [["Li", "1a", 0, 0, 0], ["Li", "1g", 0.5, 0, 0.5], ["Co", "1e", 0.5, 0.5, 0], ["Cl", "2m", 0.2692, 0, 0.7669], ["Cl", "2n", 0.2608, 0.5, 0.2391]], "relaxed_in": "r²SCAN+U (U = 2.3 eV on Co)", "starting_structure": "a calculated one from the Materials Project"}, "ground_state": {"method": "r²SCAN+U", "program": "dft", "energy_above_hull_meV_per_atom": 0}, "notes_on_the_results": {"notes": ["By their coarse meshes of k-points, the list's energies can be several meV off.", "The crystal's structure is within 0.1 Å of space group Cmmm.", "The crystal's relaxation began in space group Cmmm with 7 atoms in the primitive cell, and didn't keep that symmetry.", "Spins are parallel out to 3.60 Å, and opposed in all of the Co–Co pairs at 6.26 Å and in all at 6.30 Å. The spins form alternating (1 0 −1) layers, 5.1 Å apart.", "This is the lowest state found from ten collinear starts. The list's distances and energies, per Co, are from rougher runs with fewer k-points, on the structure relaxed from parallel spins. With the full k-points, and relaxed only where that promised a gain, this state lies 1.2 meV per Co below parallel spins. Relaxing this order promised next to no gain, so its structure is the one to which the parallel start relaxed. The list leaves out further states, from +0.4 up.", "The electrons with a U may settle in several states, and this is the lowest that a search found in this cell. The orbitals with a U have less symmetry than the starting structure, and the atoms were free to follow."]}}